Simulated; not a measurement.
{"formula": "InGaP2", "space_group": "P-4m2", "property": "point defect", "of": {"defect": "P on In's site"}, "method": {"name": "DD-RSH-CAM supercell at one k-point, with the atoms relaxed from where r²SCAN left them after a search in PBEsol, and corrected for its size, with r²SCAN's changes of energy in a larger supercell of 96 atoms", "program": "VASP 6.6.1, with our DFT code for the band gap and the permittivities, and pydefect 0.10.1 for the correction", "known_error": "This sort of defect wasn't checked systematically, but donors' levels deeper than 0.1 eV were 0.4 eV from measured ones on average, and anion vacancies' 0.2 eV; those tests had no larger supercell and no relaxation in the hybrid."}, "notes": ["Charges from +2 to −4 were calculated, in a supercell of 48 atoms whose images lie 10.6 Å apart. There, at one mean-value k-point, away from Γ, VASP relaxed 26 defect structures with PBEsol, and then, with r²SCAN, the best at each charge that the defect held. A relaxation stops, often at its first step in the second functional, once it is predicted to gain under 4 meV more in the first or 8 meV in the second, and that gain is counted. One that runs out of steps may have up to 50 meV left. The size correction (after Kumagai and Oba) uses a static permittivity of 12.2 to 12.3 by axis.", "Only the nearest neighbours are listed, so longer bonds may be left out.", "The remaining notes are on the crystal's structure and ground state.", "The gap in r²SCAN is typically 20 to 30% too narrow, by our tests."], "caution": "Some of these results are doubtful; see the notes after them.", "structure": {"cell": {"a": 4.002, "c": 5.718}, "sites": [["In", "1a", 0, 0, 0], ["Ga", "1c", 0.5, 0.5, 0.5], ["P", "2g", 0, 0.5, 0.2714]], "relaxed_in": "r²SCAN", "starting_structure": "an ordered model of a disordered alloy, made by putting other elements into a structure from the Materials Project or the Crystallography Open Database and relaxing it with the learned potential PET-OMat"}, "values": {"host_band_gap_eV": 1.82, "stable_charges": [2, 1, 0, -1], "transition_levels": [{"charges": "+2/+1", "above_valence_band_eV": 1.07, "below_conduction_band_eV": 0.76}, {"charges": "+1/0", "above_valence_band_eV": 1.16, "below_conduction_band_eV": 0.67}, {"charges": "0/-1", "above_valence_band_eV": 1.77, "below_conduction_band_eV": 0.06}], "capture_of_a_carrier": {"charge_before": 1, "captures": "hole", "zero_phonon_line_eV": 1.07, "relaxation_energy_eV": 0.32, "mean_phonon_energy_meV": 33, "huang_rhys_factor": 9.7, "classical_barrier_to_nonradiative_capture_eV": 0.45, "emission_peak_if_radiative_eV": 0.75, "emission_width_at_300_K_eV": 0.32}}, "ground_state": {"method": "r²SCAN", "program": "our DFT code", "energy_above_hull_meV_per_atom": 29, "magnetic_order": "none"}, "notes_on_the_results": {"notes": ["VASP then relaxed the perfect cell and seven of the defect's structures in DD-RSH-CAM, on the same lattice. The perfect cell's atoms moved by up to 0.02 Å, which gained 0.01 eV, and the defect's structures were given the same moves beforehand. The valence-band top is the perfect cell's highest level, moved by r²SCAN's step from its k-point to the true top. The gap of 1.82 eV is DD-RSH-CAM's by our DFT code on r²SCAN's structure, plus the 0.01 eV by which relaxing widened it at the cell's k-point. DD-RSH-CAM's share of exact exchange falls from 100% at short range to 10% at long range, which is the inverse of the crystal's electronic permittivity, and is half way between at 0.4 Å.", "With r²SCAN, VASP also relaxed the states that are stable or nearly so in a larger supercell, of 96 atoms whose images lie 14.0 Å apart, and corrected them likewise. That changed their energies by −0.01 eV at +2, +0.03 eV at +1, +0.05 eV at 0, +0.04 eV at −1 and +0.04 eV at −2. DD-RSH-CAM wasn't run in that cell, and its energies at those charges are given the same changes.", "As the Fermi level rises through the gap, the defect's charge goes from +2 to +1, then 0, then −1. (+2/+1) lies 1.07 eV above the valence-band top and 0.76 eV below the conduction-band bottom. (+1/0) lies 1.16 eV above the valence-band top and 0.67 eV below the conduction-band bottom. (0/−1) lies 1.77 eV above the valence-band top and 0.06 eV below the conduction-band bottom.", "Counting from the valence-band top, the study from r²SCAN's energies, in HSE06's gap of 1.8 eV, has (+2/+1) at 0.91 eV; (+1/0) at 1.09 eV; (0/−1) at 1.59 eV. That puts (+2/+1) 0.84 eV, (+1/0) 0.67 eV and (0/−1) 0.16 eV below HSE06's conduction-band bottom.", "At a charge of +2, it has 4 P at 2.25 Å, where In had 4 P at 2.53 Å. At a charge of +1, with one unpaired electron and 68% of the atoms' spin on four P, it has 4 P at 2.30 to 2.35 Å, where In had 4 P at 2.53 Å. At a charge of 0, it has 3 P at 2.22 to 2.26 Å, where In had 4 P at 2.53 Å, and lies 1.3 Å off the site. At a charge of −1, with one unpaired electron and 64% of the atoms' spin on two P, it has 3 P at 2.20 to 2.55 Å, where In had 4 P at 2.53 Å, and lies 1.1 Å off the site.", "At a charge of −2 it can rearrange, but the best such structure that was found misses being stable by 0.18 eV where it comes nearest: it has 2 P at 2.17 Å, where In had 4 P at 2.53 Å, and lies 0.9 Å off the site.", "The defect's own relaxation in DD-RSH-CAM gained 0.01 eV at +2, 0.01 eV at +1, 0.01 eV at 0, 0.01 eV at −1, 0.01 eV at −2, 0.01 eV at −3 and 0.02 eV at −4.", "At a charge of +1 the defect can capture a hole from the valence-band top, which frees 1.07 eV. The atoms then move, by 2.2 amu^½ Å in mass-weighted distance, and give 0.32 eV to phonons, so the emission peaks at 0.75 eV. Of that relaxation, 0.05 eV is the correction for the cell's size, mostly for the ions' polarisation beyond it. The motion and its forces are only those within the cell. By the forces that set off that motion, the phonons' mean energy is 33 meV, and so the Huang–Rhys factor is 9.7. That makes the band 0.24 eV wide at half its height in the cold, and 0.32 eV at 300 K. The two states' parabolas cross 0.45 eV up, which is the classical barrier to capture without light. Any error in DD-RSH-CAM's gap passes into these energies. Stiff modes rule the phonons' mean energy, so the Huang–Rhys factor is a lower bound. This hybrid's light wasn't checked against measurement.", "The charge +1 is stable by only 0.04 eV, which is within this method's error, so it may not be stable at all. The level (0/−1) lies so near the conduction-band bottom that the charge −1 may not be stable.", "The remaining notes are on the crystal's structure and ground state.", "Another structure of this formula, one from Alexandria in space group I-42d, lies 17 meV per atom below the crystal."]}, "run_times": {"this_property": ["Our DFT code, r²SCAN DFPT permittivity and Born charges with their ground state (4 atoms, 256 k-points, 864-point k-mesh for the density and further k-points of its own for the field's response): 60 s on 4 vCPUs (AMD EPYC).", "Our DFT code, RPA@r²SCAN dielectric matrix at one q-point with its ground state (4 atoms, 4 k-points, 822 empty bands, 150 eV screening cutoff): 6 s on 4 vCPUs (AMD EPYC).", "Our DFT code, DD-RSH-CAM single point (4 atoms, 245 k-points): 14 s on 16 vCPUs (AMD EPYC).", "Our DFT code, DD-RSH-CAM's screened stand-in single point with band energies (4 atoms, 245 k-points, bands at 1 k-point): 24 s on 16 vCPUs (AMD EPYC).", "Our DFT code, r²SCAN single point (4 atoms, 96 k-points): 8 s on 4 vCPUs (Intel Xeon Platinum 8488C).", "Our DFT code, HSE06 single point with band energies (4 atoms, 245 k-points, bands at 1 k-point): 27 s on 16 vCPUs (AMD EPYC).", "Our DFT code, r²SCAN single point with band energies (4 atoms, 245 k-points, bands at 4 k-points): 6 s on 4 vCPUs (AMD EPYC).", "Our DFT code, r²SCAN DFPT Γ-point phonons, permittivity and Born charges with their ground state (4 atoms, 256 k-points, 864-point k-mesh for the density and further k-points of its own for the field's response): 58 s on 4 vCPUs (Intel Xeon 6975P-C).", "pydefect, finite-size charge corrections, 39 runs: 2 to 3 s each on 4 vCPUs (AMD EPYC), summing to 84 s.", "Its runs, timed or not, include those on the perfect crystal, and the semilocal search for the defect's structures."]}}